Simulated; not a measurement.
{"formula": "Ho2S3", "space_group": "P2_1/m", "property": "refractive index and optical absorption", "method": {"name": "r²SCAN by independent particles, moved to HSE06's gap, without excitons, local fields, phonons or spin–orbit coupling", "program": "our DFT code"}, "notes": ["The 4f electrons of Ho are held in the core, so every transition from or to them is missing, and the real crystal can absorb light below these onsets.", "The onsets share the error of HSE06's gap. In our tests on six semiconductors with 4f electrons in the core, HSE06's gap was narrower than the measured one, mostly an edge of absorption, by 0.35 eV on average and by up to 0.6.", "The remaining notes are on the crystal's structure and ground state.", "Ho is calculated as trivalent, with its 4f electrons held in the core, so their moment and levels are left out. Its PAW file is pslibrary's, regenerated with an added f projector that was set by agreement with VASP.", "The gap in r²SCAN is typically 20 to 30% too narrow, by our tests."], "caution": "The crystal's structure or ground state is in some doubt; see the notes after the results.", "structure": {"cell": {"a": 10.125, "b": 3.997, "c": 17.544, "beta": 98.63}, "sites": [["Ho", "2e", 0.0133, 0.25, 0.1009], ["Ho", "2e", 0.3112, 0.25, 0.4798], ["Ho", "2e", 0.3124, 0.25, 0.7794], ["Ho", "2e", 0.3757, 0.25, 0.0699], ["Ho", "2e", 0.67, 0.25, 0.7184], ["Ho", "2e", 0.9513, 0.25, 0.3852], ["S", "2e", 0.1325, 0.25, 0.9687], ["S", "2e", 0.1814, 0.25, 0.3185], ["S", "2e", 0.231, 0.25, 0.6272], ["S", "2e", 0.4479, 0.25, 0.9247], ["S", "2e", 0.4929, 0.25, 0.2321], ["S", "2e", 0.5488, 0.25, 0.5758], ["S", "2e", 0.7896, 0.25, 0.8686], ["S", "2e", 0.8623, 0.25, 0.2177], ["S", "2e", 0.8845, 0.25, 0.5326]], "relaxed_in": "r²SCAN", "starting_structure": "a calculated one from the Materials Project"}, "values": {"refractive_index_at_long_wavelengths": 2.45, "electronic_permittivity": 5.98, "refractive_index_at_589_nm": 2.59, "refractive_index_at_589_nm_by_polarisation": {"along c": 2.56, "along b": 2.59, "perpendicular to the bc plane": 2.61}, "birefringence_at_long_wavelengths": 0.03, "birefringence_at_589_nm": 0.045, "abbe_number": null, "onset_of_direct_absorption_at_1_per_μm_eV": 3.06, "onset_above_band_gap_eV": 0.76, "onset_of_direct_absorption_at_10_per_μm_eV": 3.62, "direct_absorption_at_589_nm_per_μm": 0, "efficiency_of_an_ideal_solar_cell_0.5_μm_thick_by_direct_absorption_percent": 4.4}, "ground_state": {"method": "r²SCAN", "program": "our DFT code", "energy_above_hull_meV_per_atom": 8, "magnetic_order_without_4f_moments": "none"}, "notes_on_the_results": {"notes": ["Every transition is moved up by 0.49 eV, which makes the least direct gap 2.30 eV, as in HSE06. That is also its band gap.", "The transition across r²SCAN's least direct gap, at Γ, is forbidden or nearly so: its Kane energy 2|p|²/m is under 0.01 eV. The first transition at that point whose mean Kane energy is 1 eV or more lies 1.09 eV higher.", "Direct absorption that is under 1 per μm, but can still matter in a thick piece, begins at the least direct gap of 2.30 eV.", "Some polarisation reaches 1 per μm at 2.97 eV, and at 3.20 eV all of them do, a spread of 0.24 eV. The first polarisation lies nearly perpendicular to the bc plane and the last at 4° from c, 80° apart.", "Up to 9 eV, the mean ε₂, smoothed, has a peak of 8.9 at 7.0 eV.", "The mean index rises by 0.1265 from 656 to 486 nm, for an Abbe number of 12.6, which doesn't count, since the crystal absorbs at or near those wavelengths.", "Sunlight (AM1.5G) offers 9.0 mA/cm² above the band gap of 2.30 eV, of which a film 500 nm thick on a mirror, with no reflection at its front, absorbs 2.4. With only the radiative loss of a perfect absorber with that gap, a film's efficiency would be 4.4%.", "The remaining notes are on the crystal's structure and ground state.", "The crystal lies 8 meV per atom above another structure of this formula, one built by analogy with a form of Tm₂S₃, in space group Ia-3."], "on_the_method": {"known_error": "We have no test with 4f electrons held in the core, and in our tests on 54 other crystals with direct gaps over 1.2 eV, it missed the refractive index measured below the gap by 3% on average."}}, "run_times": {"this_property": ["Our DFT code, HSE06 single point with band energies (30 atoms, 18 k-points, bands at 3 k-points): 7.0 min on 32 vCPUs (AMD EPYC).", "Our DFT code, r²SCAN single point with independent-particle optics, 2 runs (30 atoms, 30 k-points): 26 s (1 k-point for the optics, 111 empty bands) and 21 min (190 empty bands) on 16 vCPUs.", "Together these used 9.4 vCPU-hours."]}}